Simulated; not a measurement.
{"formula": "La4GeSe3", "space_group": "I4/mmm", "property": "Bader charges", "method": {"name": "r²SCAN+rVV10, with Bader's analysis of the density", "program": "our DFT code", "known_error": "In our tests on over 100 crystals, our DFT code's and VASP's mean charges of an element differed by 0.01 e in the median, and by about 0.3 e at most, in perchlorates, where our DFT code's match a calculation with all the electrons."}, "notes": ["A Bader charge is not an oxidation state: in a salt it's usually smaller, and in an alloy it also counts how the atoms share the space.", "Our own script averages the atoms' charges, and gives any maximum of the density on a bond between two like atoms of a non-metal or metalloid to those atoms.", "Electrons between the atoms, as in an electride, count as an atom's unless the density has a maximum there."], "values": {"mean_charges_e": {"La": 1.57, "Ge": -1.88, "Se": -1.46}, "mean_basin_volumes_Å3": {"La": 23.6, "Ge": 36.5, "Se": 33.2}}, "structure": {"cell": {"a": 6.123, "c": 12.289}, "sites": [["La", "4c", 0, 0.5, 0], ["La", "4e", 0, 0, 0.2456], ["Ge", "2a", 0, 0, 0], ["Se", "2b", 0, 0, 0.5], ["Se", "4d", 0, 0.5, 0.25]], "relaxed_in": "r²SCAN+rVV10", "starting_structure": "a calculated one from the Alexandria database"}, "ground_state": {"method": "r²SCAN+rVV10", "program": "our DFT code", "energy_above_hull_meV_per_atom": 0, "magnetic_order": "none"}, "run_times": {"this_property": ["Our DFT code, r²SCAN+rVV10 single point with Bader charges (8 atoms, 392 k-points): 28 s on 4 vCPUs (AMD EPYC)."]}}